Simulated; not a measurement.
{"formula": "Mg6GeO8", "space_group": "Fm-3m", "property": "point defect", "of": {"defect": "Mg on Ge's site"}, "method": {"name": "r²SCAN supercell at one k-point, searched from several starting structures in PBEsol, relaxed in VASP, given its energies by single points in our DFT code, corrected for its size, and set against HSE06's band edges", "program": "VASP 6.6.1 for the supercells' structures, with our DFT code for their energies, our DFT code for the band edges and the permittivity, and pydefect 0.10.1 for the correction", "known_error": "This sort of defect wasn't checked systematically, but donors' levels deeper than 0.1 eV were 0.4 eV from measured ones on average, and anion vacancies' 0.6 eV, and localised holes were up to 0.8 eV too deep; formation energies were 0.5 eV off for Schottky and Frenkel pairs, nearly all in halides, and a like calculation of neutral oxygen vacancies was 0.8 eV off. All those tests but the oxygen vacancies' had VASP's energies for the supercells, and not our DFT code's. The cells weren't relaxed again in our DFT code, which would usually change the energies only slightly. A capture's relaxation and emission peak are more sensitive to that."}, "notes": ["The remaining notes are on the crystal's structure and ground state.", "The gap in r²SCAN is typically 20 to 30% too narrow, by our tests."], "caution": "Some of these results are doubtful; see the notes after them.", "structure": {"cell": {"a": 8.386}, "sites": [["Mg", "24d", 0, 0.25, 0.25], ["Ge", "4a", 0, 0, 0], ["O", "8c", 0.25, 0.25, 0.25], ["O", "24e", 0.2274, 0, 0]], "relaxed_in": "r²SCAN", "starting_structure": "a calculated one from the Alexandria database"}, "values": {"host_band_gap_eV": 6.18, "stable_charges": [0, -1, -2], "further_charges_may_be_stable": true, "transition_levels": [{"charges": "0/-1", "above_valence_band_eV": null, "below_conduction_band_eV": null}, {"charges": "-1/-2", "above_valence_band_eV": 2.77, "below_conduction_band_eV": 3.41, "kind": "hole localised at the defect"}], "formation_energy_with_fermi_level_at_valence_band_top_eV": {"0": null, "-1": 5.24, "-2": 8.0}, "formation_energy_with_fermi_level_in_mid_gap_eV": 1.82, "growth_for_these_energies": {"favours_the_defect": "most", "chemical_potentials_from_elements_at_0_K_eV": {"Mg": -4.85, "Ge": -3.88}, "in_equilibrium_with": ["the phases into which the crystal would decompose, in its place", "O₂ gas at 1000 K and 1 bar", "solid MgO from the Materials Project"]}, "opposite_growth": {"chemical_potentials_from_elements_at_0_K_eV": {"Mg": -2.9, "Ge": 0.0}, "in_equilibrium_with": ["the phases into which the crystal would decompose, in its place", "elemental Ge", "solid Mg₂GeO₄ from the Materials Project"], "adds_to_formation_energy_eV": 1.94}, "unpaired_electrons": {"-1": 1, "-2": 0}, "capture_of_a_carrier": {"charge_before": -1, "captures": "electron", "zero_phonon_line_eV": 3.41, "relaxation_energy_eV": 1.22, "mean_phonon_energy_meV": 67, "huang_rhys_factor": 18.3, "classical_barrier_to_nonradiative_capture_eV": 0.99, "emission_peak_if_radiative_eV": 2.19, "emission_width_at_300_K_eV": 0.72}}, "ground_state": {"method": "r²SCAN", "program": "our DFT code", "energy_above_hull_meV_per_atom": 11, "magnetic_order": "none"}, "notes_on_the_results": {"notes": ["Charges from +2 to −2 were calculated, in a supercell of 90 atoms whose images lie 10.3 Å apart. There, at one mean-value k-point, away from Γ, VASP relaxed 15 defect structures with PBEsol, and then, with r²SCAN, the best at each charge that the defect held. A relaxation stops, often at its first step in the second functional, once it is predicted to gain under 4 meV more in the first or 8 meV in the second, and that gain is counted. One that runs out of steps may have up to 50 meV left. The size correction (after Kumagai and Oba) uses a static permittivity of 8.7.", "Aligned by the mean electrostatic potential, HSE06's valence-band top lies 0.83 eV below r²SCAN's, and its conduction-band bottom 0.21 eV above r²SCAN's, whose gap is 5.15 eV with the supercell's settings. Unless it is said below, a deep level stays put while those edges move, so its depth changes by that edge's shift.", "The formation energies and levels are from single points in our DFT code with r²SCAN, at the same k-point, on the structures that VASP relaxed: the perfect cell's and the defect's at charges of +2, +1, 0, −1 and −2, and also as the trapped hole distorts it. The elements' energies are our DFT code's too, as the chemical potentials are. The structures, the spins, the orbitals that decide which states count, the band masses and the relaxation that follows a capture are VASP's. So are r²SCAN's own gap and band edges above, and the energy by which the perfect crystal traps a carrier, which therefore compares only roughly with the energies here.", "The level (0/−1) isn't given: a further hole may well be held like the one before it, but this method can't show how deeply. At the level (−1/−2) the hole is localised on a single O (one with 5 Mg neighbours). Its energy is taken from the orbital that it empties, in the distorted cell with that orbital filled, since r²SCAN would spread it out, and moves with the valence-band top from r²SCAN to HSE06. It isn't known whether the defect can turn positive.", "At a charge of −2, it has 6 O at 2.04 Å, where Ge had 6 O at 1.91 Å. At a charge of −1 the defect has the localised hole. 78% of its orbital is on one O. The O's 5 bonds to Mg, of 2.05 Å, lengthen by between 0.11 and 0.19 Å.", "These energies put the crystal 11 meV per atom above its competing phases of other formulas, which is within the functional's error, so it is taken as level with them, which narrows the chemical potentials' range or fixes them.", "At a charge of −1 the defect can capture an electron from the conduction-band bottom, which frees 3.41 eV. The atoms then move, by 1.4 amu^½ Å in mass-weighted distance, and give 1.22 eV to phonons, so the emission peaks at 2.19 eV. Of that relaxation, 0.42 eV is the correction for the cell's size, mostly for the ions' polarisation beyond it. The motion and its forces are only those within the cell. By the forces that set off that motion, the phonons' mean energy is 67 meV, and so the Huang–Rhys factor is 18. That makes the band 0.67 eV wide at half its height in the cold, and 0.72 eV at 300 K. The two states' parabolas cross 0.99 eV up, which is the classical barrier to capture without light. Any error in HSE06's gap passes into these energies. Stiff modes rule the phonons' mean energy, so the Huang–Rhys factor is a lower bound. In our tests in GaN, this method's emission peaks were 0.15 to 0.9 eV too low.", "These further numbers aren't settled. States at a charge of +1 and 0 aren't counted, since this method can't put a further, loosely held hole on the same footing as the trapped first one. If they are counted, then by r²SCAN's own states, at +2, +1, 0, −1 and −2, without the trapped one, (+1/0) lies 0.81 eV above the valence-band top, and (0/−1) lies 1.40 eV above the valence-band top.", "By this method a hole also traps itself in the perfect crystal, by 0.73 eV, so no more than the rest of its depth binds it to the defect.", "These numbers aren't settled, and are only for information. With the Fermi level at the valence-band top, the formation energy came out at 4.99 eV or less at a charge of 0. A bound isn't a run's energy, but that of the next charge with a weakly bound carrier added.", "O₂ is taken as no richer than at 1000 K and 1 bar, and all else is at 0 K. With the Fermi level less than 2.18 eV below the conduction-band bottom its energy is below zero, so it would form until it had pushed the Fermi level back.", "Only the nearest neighbours are listed, so longer bonds may be left out. HSE06 often makes so wide a gap too narrow, by a few tenths of an eV or, in the widest, by over 2 eV, so levels may lie further from one edge or both than is given, and one just inside the true gap may be missed. The edges' error also passes into the formation energies of charged states, and of those with a shallow or localised carrier."]}, "run_times": {"this_property": ["Our DFT code, r²SCAN single point, 8 runs: from 4 s (15 atoms, 4×4×4 k-mesh) to 1.8 min (90 atoms, 1 k-point, spin-polarised, charged cell) on 4 vCPUs, summing to 6.2 min.", "Our DFT code, HSE06 single point with band energies (15 atoms, 4×4×4 k-mesh, bands at 1 k-point): 19 s on 16 vCPUs (AMD EPYC).", "Our DFT code, r²SCAN single point with band energies, 2 runs (15 atoms, 5×5×5 k-mesh): 4 s (bands at 4 k-points) and 7 s (bands at 16 k-points) on 4 vCPUs.", "Our DFT code, r²SCAN DFPT Γ-point phonons, permittivity and Born charges with their ground state (15 atoms, 4×4×4 k-mesh, further k-points of its own for the field's response): 16 s on 16 vCPUs (AMD EPYC).", "pydefect, finite-size charge corrections, 23 runs: 2 to 3 s each on 4 vCPUs (AMD EPYC), summing to 67 s.", "Its runs, timed or not, include those on the perfect crystal, and any on an element, but not those behind its hull of competing phases."]}}